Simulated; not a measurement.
{"material": "amorphous SiO₂/largely crystalline HfO₂ with an oxide layer of 75% Nb and 25% Ge", "family": "dipole layers between amorphous silica and largely crystalline hafnia", "design": {"dopant": "Ge", "codopant": "Nb", "share": 75}, "added_cations_1e14_per_cm2": {"Ge": 1.81, "Nb": 5.44}, "method": "Learned potentials made this structure. NEP89 quenched the two films, and PET-MAD relaxed them, and then, with every mass set to 25 u, melted the middle of the stack at 5000 K, held it at 3200 K for 4.5 ps, cooled it to 1400 K in 9 ps and then to 100 K, and relaxed it. r²SCAN at 500 eV (PAW, Γ point, dipole correction) then relaxed it for up to 12 steps, towards 0.12 eV/Å. Atoms tagged 0 stayed where the potentials put them, and those tagged 2 moved as one body. The undoped stacks' and crystalline oxides' values were calculated beforehand in the DFT code, with the same PAW files. A threshold shift is the vacuum step of a blank, which is the same stack with a layer of HfO₂, less this stack's.", "check_against_measurements": "This method missed its check: for six elements, differences between mean shifts were 0.32 V off, where 0.25 was allowed and predicting no change gives 0.44. That supports a large change's direction, and not its size. The other quantities are unchecked. No measured shift was compared for Ge. No measured shift was compared for Nb.", "limits": "There is no silicon channel, gate metal or fixed charge, and the layer was put at the interface by hand. The potentials have no explicit long-range electrostatics. PET-MAD's energies favour large dipoles more than r²SCAN's do, so it probably exaggerates differences between layers. The slab's free faces can set its gap. The melt's height is fixed by an assumed volume for each oxide, which the added thickness mostly repeats.", "note": "This is one small glass. Its step scatters from glass to glass by 0.6 to 1.2 V, depending on the layer, so only the mean of many is a prediction. A state's shares are as the DFT code divides it among the atoms, and another division would give other shares.", "zero_of_the_shifts": "The blank only adds HfO₂ to HfO₂, which should shift nothing, yet its vacuum step lies 0.26 ± 0.05 V from that of the stack with no layer, for an unknown cause. So the zero of these shifts is unsure by about that much, and those from the blank were mostly more negative than the measured ones. This layer's mean shift is negative from the blank and positive from the stack with no layer, so the calculation doesn't show which way it moves a threshold.", "threshold_shift_of_all_cells_V": {"mean": -0.16, "standard_error": 0.061, "cells": 126, "mean_from_the_stack_with_no_layer": 0.1}, "r2SCAN": {"vacuum_step_hafnia_less_silica_eV": -1.571, "slab_gap_eV": 0.24, "highest_filled_state_shares": {"Si": 0.0, "O": 0.32, "Hf": 0.08, "Nb": 0.59, "Ge": 0.0}, "lowest_empty_state_shares": {"Si": 0.0, "O": 0.34, "Hf": 0.06, "Nb": 0.58, "Ge": 0.01}, "threshold_shift_V": -0.27, "largest_force_left_eV_per_angstrom": 0.112, "dopants": {"Ge": {"effective_coordination_number": 3.95, "oxygen_bond_angstrom": 1.761, "share_of_its_oxygens_on_Si": 0.25, "share_of_its_oxygens_on_Hf": 0.62}, "Nb": {"effective_coordination_number": 4.84, "oxygen_bond_angstrom": 1.953, "share_of_its_oxygens_on_Si": 0.14, "share_of_its_oxygens_on_Hf": 0.79}}, "Si_O_Si_bridges": 43, "oxygens_on_one_Si": 10, "O_O_bonds": 1}, "structure_from_the_learned_potentials": {"cell_angstrom": [10.5, 10.5, 30.0], "elements": "Si O O O O Si Si O O O Si O Si O O Si Si O Si Si O O O O O O O Si O O Si O O O O O O O Si O Si Si O O Si O Si O O O O Si O O O O Si O O O Si O O Si O O Si O O Si Si Si O O O O Hf O O Hf Hf O O O O O Hf O O O O O Hf O O O Hf O O O O O O Hf O O Hf Hf Hf O O O O O Hf O O Hf Hf Hf O O Hf O O Hf O O O O Hf Hf O O Hf O Hf O Hf Hf O Hf Hf O O Nb Ge O Nb Nb O O Nb O O Nb O O O O O O O O O Ge O Nb O O O", "tags": "111110100100100011010101010011010011110010011010100100100001111001011011112111211211121112121122212211112122121221111112222221212122112222122222111111111111111111111111111", "positions_angstrom": [[7.323, 1.516, 15.04], [5.955, 7.254, 11.729], [3.784, 8.764, 11.87], [8.126, 1.228, 10.937], [2.589, 5.868, 16.378], [1.683, 9.349, 6.075], [9.185, 6.824, 9.764], [3.358, 4.165, 8.671], [4.925, 0.256, 5.833], [8.286, 7.974, 10.45], [9.61, 0.079, 6.26], [5.833, 0.377, 8.3], [4.656, 2.256, 11.051], [0.012, 7.313, 8.952], [5.95, 8.423, 5.504], [5.747, 9.278, 8.57], [8.278, 2.598, 10.111], [0.899, 6.182, 13.991], [7.364, 8.308, 6.348], [3.578, 10.296, 12.417], [2.105, 6.207, 7.919], [6.979, 4.834, 17.755], [8.967, 1.576, 6.082], [9.05, 5.107, 19.226], [4.511, 8.769, 7.624], [5.794, 9.071, 10.134], [7.072, 8.589, 7.931], [4.584, 9.181, 6.03], [6.969, 3.522, 10.576], [9.945, 0.062, 12.231], [1.116, 0.447, 8.38], [4.699, 0.9, 11.973], [8.209, 4.13, 6.772], [3.106, 8.949, 5.352], [8.845, 7.956, 13.935], [10.247, 5.082, 17.04], [2.123, 3.41, 17.838], [3.528, 10.385, 14.055], [8.014, 2.541, 7.004], [8.266, 6.064, 8.672], [6.909, 8.443, 11.137], [0.682, 6.831, 7.547], [0.907, 7.991, 6.469], [0.806, 8.504, 12.013], [4.291, 7.241, 11.474], [1.533, 2.036, 8.365], [8.349, 0.372, 12.257], [8.243, 2.182, 8.576], [1.463, 4.939, 10.213], [2.145, 10.183, 7.387], [6.48, 2.259, 6.596], [0.798, 10.069, 11.468], [10.131, 0.107, 7.817], [10.202, 5.732, 6.891], [5.954, 2.557, 10.066], [7.892, 6.78, 6.178], [8.597, 5.654, 7.122], [3.987, 2.076, 7.405], [8.492, 9.428, 5.94], [9.67, 5.897, 11.013], [0.103, 4.561, 11.025], [3.67, 6.572, 10.078], [9.677, 3.372, 10.417], [5.31, 1.259, 7.037], [0.48, 10.253, 5.381], [3.489, 1.899, 10.003], [3.064, 2.584, 8.604], [0.964, 10.308, 9.884], [5.513, 4.622, 13.925], [2.675, 5.5, 9.238], [4.194, 4.678, 13.026], [1.283, 4.568, 13.862], [3.205, 2.456, 19.881], [3.878, 1.002, 17.044], [1.915, 9.221, 22.834], [4.664, 3.75, 16.626], [7.16, 7.71, 15.031], [2.201, 10.278, 18.905], [8.913, 9.221, 22.832], [3.977, 9.287, 19.347], [1.868, 6.923, 20.399], [3.665, 8.894, 24.647], [8.725, 2.318, 18.564], [8.46, 10.324, 18.808], [7.232, 0.138, 21.04], [1.91, 1.248, 22.632], [1.248, 9.131, 17.172], [7.404, 2.632, 20.747], [3.449, 5.198, 20.931], [5.414, 3.969, 22.832], [3.806, 0.145, 20.955], [8.915, 3.972, 22.836], [6.324, 4.604, 15.711], [3.132, 8.765, 16.173], [3.664, 1.202, 24.587], [0.163, 6.454, 24.597], [3.666, 10.333, 23.116], [8.159, 7.526, 19.136], [7.164, 6.452, 24.592], [1.915, 3.972, 22.831], [0.153, 7.856, 20.442], [1.645, 5.585, 18.946], [5.914, 8.226, 19.949], [5.659, 1.409, 20.556], [0.167, 3.643, 24.646], [6.949, 5.325, 20.735], [5.414, 7.748, 24.222], [0.163, 10.335, 23.117], [8.922, 6.428, 17.412], [7.163, 3.643, 24.648], [7.934, 5.935, 15.608], [0.163, 8.896, 24.646], [8.912, 1.249, 22.636], [5.397, 6.62, 15.835], [5.124, 6.403, 20.485], [0.234, 0.412, 17.254], [5.718, 9.017, 14.724], [8.94, 1.173, 20.509], [9.211, 6.592, 20.609], [8.913, 7.749, 24.223], [8.915, 6.5, 22.638], [3.665, 6.452, 24.594], [5.413, 2.497, 24.222], [5.412, 1.248, 22.636], [0.164, 1.202, 24.589], [1.773, 3.983, 20.029], [7.162, 8.894, 24.647], [2.594, 7.928, 18.443], [5.412, 6.496, 22.639], [0.349, 5.279, 21.063], [8.914, 2.497, 24.222], [1.913, 7.75, 24.226], [0.06, 0.038, 20.998], [4.639, 6.222, 18.534], [0.164, 5.087, 23.123], [5.415, 9.219, 22.83], [3.665, 5.086, 23.121], [7.165, 1.201, 24.593], [1.823, 0.924, 20.481], [7.165, 5.084, 23.121], [1.913, 6.5, 22.642], [1.914, 2.497, 24.218], [7.165, 10.335, 23.119], [3.664, 3.643, 24.646], [5.665, 0.117, 19.043], [6.948, 9.011, 18.56], [1.362, 4.633, 16.748], [0.461, 2.45, 20.233], [0.201, 7.909, 13.734], [3.988, 2.633, 17.87], [8.121, 0.6, 16.141], [0.798, 8.963, 15.053], [4.536, 10.144, 15.573], [7.952, 1.163, 13.599], [0.932, 3.796, 15.235], [3.926, 7.036, 16.99], [2.093, 0.312, 12.074], [7.371, 9.561, 12.211], [3.625, 7.872, 20.783], [7.493, 3.05, 15.428], [5.773, 1.079, 15.221], [7.644, 8.284, 16.839], [0.476, 4.105, 12.538], [4.358, 3.638, 11.802], [10.358, 7.805, 17.352], [9.121, 0.9, 17.506], [5.604, 2.88, 19.025], [7.541, 3.95, 19.264], [2.85, 4.24, 13.776], [5.175, 8.832, 17.541], [3.822, 6.201, 12.604]]}, "structure_after_r2SCAN": {"cell_angstrom": [10.5, 10.5, 30.0], "elements": "Si O O O O Si Si O O O Si O Si O O Si Si O Si Si O O O O O O O Si O O Si O O O O O O O Si O Si Si O O Si O Si O O O O Si O O O O Si O O O Si O O Si O O Si O O Si Si Si O O O O Hf O O Hf Hf O O O O O Hf O O O O O Hf O O O Hf O O O O O O Hf O O Hf Hf Hf O O O O O Hf O O Hf Hf Hf O O Hf O O Hf O O O O Hf Hf O O Hf O Hf O Hf Hf O Hf Hf O O Nb Ge O Nb Nb O O Nb O O Nb O O O O O O O O O Ge O Nb O O O", "tags": "111110100100100011010101010011010011110010011010100100100001111001011011112111211211121112121122212211112122121221111112222221212122112222122222111111111111111111111111111", "positions_angstrom": [[7.443, 1.132, 15.086], [6.025, 7.135, 11.582], [3.853, 8.62, 11.878], [8.273, 1.103, 10.907], [2.661, 5.465, 16.38], [1.683, 9.349, 6.075], [9.21, 6.784, 9.778], [3.358, 4.165, 8.671], [4.925, 0.256, 5.833], [8.337, 7.96, 10.429], [9.61, 0.079, 6.26], [5.833, 0.377, 8.3], [4.671, 2.116, 11.055], [0.012, 7.313, 8.952], [5.95, 8.423, 5.504], [5.747, 9.278, 8.57], [8.333, 2.502, 10.132], [0.977, 5.991, 13.99], [7.364, 8.308, 6.348], [3.625, 10.129, 12.487], [2.105, 6.207, 7.919], [7.095, 4.489, 17.755], [8.967, 1.576, 6.082], [9.151, 4.705, 19.235], [4.511, 8.769, 7.624], [5.839, 9.086, 10.129], [7.072, 8.589, 7.931], [4.584, 9.181, 6.03], [6.999, 3.364, 10.656], [10.003, -0.118, 12.246], [1.116, 0.447, 8.38], [4.69, 0.771, 11.976], [8.209, 4.13, 6.772], [3.106, 8.949, 5.352], [8.898, 7.66, 13.902], [10.292, 4.626, 17.019], [2.171, 2.938, 17.805], [3.63, 10.113, 14.104], [8.014, 2.541, 7.004], [8.266, 6.064, 8.672], [6.942, 8.389, 11.103], [0.682, 6.831, 7.547], [0.907, 7.991, 6.469], [0.851, 8.332, 11.952], [4.361, 7.113, 11.488], [1.533, 2.036, 8.365], [8.422, 0.242, 12.246], [8.243, 2.182, 8.576], [1.457, 4.92, 10.183], [2.145, 10.183, 7.387], [6.48, 2.259, 6.596], [0.853, 9.912, 11.462], [10.131, 0.107, 7.817], [10.202, 5.732, 6.891], [6.024, 2.378, 10.122], [7.892, 6.78, 6.178], [8.597, 5.654, 7.122], [3.987, 2.076, 7.405], [8.492, 9.428, 5.94], [9.688, 5.835, 11.013], [0.134, 4.498, 11.032], [3.674, 6.512, 10.095], [9.702, 3.328, 10.402], [5.31, 1.259, 7.037], [0.48, 10.253, 5.381], [3.512, 1.84, 9.968], [3.064, 2.584, 8.604], [0.995, 10.281, 9.882], [5.627, 4.324, 13.919], [2.675, 5.5, 9.238], [4.312, 4.504, 13.035], [1.369, 4.382, 13.862], [3.224, 1.953, 19.9], [3.964, 0.563, 17.039], [1.974, 8.705, 22.845], [4.774, 3.299, 16.594], [7.233, 7.327, 15.066], [2.299, 9.769, 18.932], [8.973, 8.705, 22.844], [4.086, 8.759, 19.403], [1.956, 6.412, 20.365], [3.725, 8.379, 24.658], [8.809, 1.866, 18.568], [8.519, 9.904, 18.792], [7.293, -0.359, 21.052], [1.97, 0.733, 22.644], [1.322, 8.689, 17.212], [7.464, 2.143, 20.753], [3.489, 4.686, 20.933], [5.474, 3.454, 22.844], [3.855, -0.364, 20.996], [8.974, 3.457, 22.847], [6.421, 4.231, 15.744], [3.142, 8.344, 16.184], [3.723, 0.686, 24.598], [0.223, 5.938, 24.608], [3.725, 9.818, 23.127], [8.248, 7.109, 19.174], [7.224, 5.937, 24.603], [1.975, 3.457, 22.842], [0.262, 7.352, 20.499], [1.667, 5.077, 18.894], [5.944, 7.706, 19.961], [5.708, 0.954, 20.546], [0.226, 3.127, 24.657], [7.056, 4.898, 20.837], [5.473, 7.233, 24.234], [0.223, 9.82, 23.128], [8.98, 5.968, 17.433], [7.222, 3.128, 24.659], [8.038, 5.548, 15.579], [0.223, 8.381, 24.657], [8.971, 0.734, 22.647], [5.51, 6.208, 15.846], [5.22, 5.877, 20.468], [0.345, -0.027, 17.382], [5.739, 8.542, 14.649], [9.002, 0.703, 20.486], [9.264, 6.125, 20.612], [8.973, 7.234, 24.234], [8.975, 5.985, 22.65], [3.725, 5.937, 24.606], [5.473, 1.982, 24.233], [5.471, 0.732, 22.647], [0.223, 0.687, 24.6], [1.802, 3.473, 19.994], [7.222, 8.378, 24.658], [2.665, 7.433, 18.484], [5.471, 5.98, 22.65], [0.442, 4.764, 21.078], [8.974, 1.982, 24.233], [1.973, 7.234, 24.238], [0.114, -0.452, 21.021], [4.671, 5.737, 18.53], [0.224, 4.572, 23.135], [5.475, 8.704, 22.842], [3.725, 4.571, 23.132], [7.224, 0.686, 24.604], [1.888, 0.414, 20.474], [7.224, 4.569, 23.132], [1.972, 5.985, 22.653], [1.974, 1.982, 24.23], [7.225, 9.82, 23.13], [3.724, 3.128, 24.658], [5.694, -0.326, 19.068], [7.013, 8.566, 18.581], [1.434, 4.246, 16.783], [0.503, 1.94, 20.254], [0.24, 7.697, 13.693], [4.061, 2.205, 17.841], [8.408, 0.195, 16.021], [0.801, 8.696, 15.055], [4.621, 9.665, 15.636], [8.008, 1.025, 13.574], [1.043, 3.525, 15.179], [4.014, 6.622, 16.994], [2.14, 0.127, 12.112], [7.401, 9.468, 12.202], [3.69, 7.351, 20.843], [7.552, 2.65, 15.552], [5.958, 0.563, 15.325], [7.728, 7.888, 16.849], [0.564, 3.978, 12.499], [4.414, 3.523, 11.756], [10.447, 7.348, 17.359], [9.221, 0.481, 17.508], [5.621, 2.445, 19.054], [7.581, 3.51, 19.275], [2.94, 4.094, 13.74], [5.211, 8.362, 17.54], [4.01, 6.049, 12.63]]}, "run_times": ["melt and quench of 2 cells with the learned potential PET-MAD, 64 runs (171 atoms): 3,231 to 6,951 s each on 4 vCPUs (AMD EPYC).", "r²SCAN relaxation, 127 runs (171 atoms): 97 to 907 s each on 16 vCPUs (AMD EPYC, Intel Xeon).", "HSE06 single point, 4 runs (171 atoms): 388 to 1,281 s each on 16 vCPUs (AMD EPYC, Intel Xeon)."]}